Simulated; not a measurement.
{"formula": "La3Sc5O12", "space_group": "Ia-3d", "property": "large polarons", "method": {"name": "r²SCAN, by Fröhlich's model and Feynman's solution of it, from the band masses, the Born charges and the vibrations at Γ", "program": "dft", "known_error": "In our tests on six simple semiconductors and halides, the electrons' coupling lay within 20% of the value that follows from measurements in five (listed by Devreese, arXiv:cond-mat/0004497) and was half of it in CuCl (whose measured phonon we took from memory), and holes, edges of d or f bands and compounds of Pb, Bi or Po weren't tested."}, "notes": ["Masses are in electron masses, at the polar phonons' energy from each band edge, and α is the Fröhlich coupling. The model leaves out short-range forces, which can trap a carrier whatever its α.", "The remaining notes are on the crystal's structure and ground state.", "The gap in r²SCAN is typically 20 to 30% too narrow, by our tests."], "caution": "Some of these results are doubtful; see the notes after them.", "structure": {"cell": {"a": 13.16}, "sites": [["La", "24c", 0.125, 0, 0.25], ["Sc", "16a", 0, 0, 0], ["Sc", "24d", 0.375, 0, 0.25], ["O", "96h", 0.0269, 0.0541, 0.6503]], "relaxed_in": "r²SCAN", "starting_structure": "a calculated one from the Alexandria database"}, "values": {"electron_frohlich_coupling": 2.69, "electron_polaron_binding_meV": 183, "electron_polaron_mass_m_e": 1.7, "hole_frohlich_coupling": 3.97, "hole_polaron_binding_meV": 275, "hole_polaron_mass_m_e": 5.8, "mean_longitudinal_polar_phonon_meV": 65}, "ground_state": {"method": "r²SCAN", "program": "dft", "energy_above_hull_meV_per_atom": 81, "magnetic_order": "none"}, "notes_on_the_results": {"notes": ["ε∞ is 4.10 and ε₀ is 17.3, and 1/ε∞ − 1/ε₀, as a mean over directions, is 0.186. The longitudinal polar modes that screen most lie between 33 and 87 meV.", "Electrons, at Γ: the conductivity mass is 0.96, and α uses ⟨√m⟩² = 0.96. Summed over the polar modes, α is 2.69, and with a mean phonon of 65 meV the length √(ħ/2mω) is 7.8 Å. The polaron is bound by 183 meV, and its mass is 1.7.", "Holes, at Γ: the conductivity mass is 2.3, and α uses ⟨√m⟩² = 2.1. Summed over the polar modes, α is 3.97, and with a mean phonon of 65 meV the length √(ħ/2mω) is 5.3 Å. The polaron is bound by 275 meV, and its mass is 5.8. So heavy a carrier, with so short a length, may really be a small polaron, which this model doesn't describe.", "Each band within 0.12 eV of an edge is calculated out to 0.4 Å⁻¹ from it, and interpolated smoothly between the calculated directions. The conductivity mass is from the carriers' mean squared speed in those bands, by Boltzmann's weights. Their kT is set to two fifths of the phonons' energy, so that a parabolic band's current would be carried at that energy.", "For the coupling and the range of masses, a band is taken as a parabola in each direction, which understates α and the polaron's mass where it flattens further out. Where it doesn't reach the phonons' energy, the parabola is fitted where it comes nearest to that, and is rough. In the coupling, a split-off band counts by its Boltzmann factor at 300 K, or is left out if it's over 0.04 eV away and flat in some direction. A polaron's mass is the conductivity mass times the factor that Feynman's whole solution gives for the ellipsoid that best fits its band."]}, "run_times": {"this_property": ["r²SCAN DFPT Γ-point phonons, permittivity and Born charges with their ground state (80 atoms, 2×2×2 k-mesh, further k-points of its own for the field's response): 3.5 min on 16 vCPUs (Intel Xeon).", "r²SCAN single point with band energies (80 atoms, 2×2×2 k-mesh, bands at 49 k-points): 53 s on 16 vCPUs (AMD EPYC).", "Together these used 69 vCPU-minutes."]}}